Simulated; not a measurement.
{"formula": "Ir4PtGa5", "space_group": "P4/mmm", "property": "optical response and colour of a metal", "method": {"name": "r²SCAN", "program": "dft", "known_error": "In our tests on 21 metals, its reflectance near 633 nm missed the measured one by 4 percentage points in the median, but by 19 to 28 in copper, TiN and AuAl₂, and in an earlier test by 38 in VN."}, "notes": ["The spectrum is that of independent particles, without local fields or spin–orbit coupling. The free electrons' damping isn't calculated, but taken as 0.1 eV. The transitions between bands are smeared by 0.1 eV, and their lifetimes, which would smooth peaks and dips, are left out.", "A reflectance is a flat surface's at normal incidence, and the colour is that of its mirror reflection in daylight. They and ε are means over polarisations. The film is free-standing and has that mean ε, and the sunlight is AM1.5G. The sphere is far smaller than the wavelength, and a value for a range is a mean over photon energy.", "The lowest plasmon is taken as the first energy at which ε₁ rises through zero with an ε₂ under 2, or under 5 if that zero is sharp. The strongest peak of energy loss can lie far higher. Over 8 eV ε₁ often grazes zero, so the plasmon can be many eV wide, and another zero could have counted. Its energy hasn't been tested against measurement."], "values": {"unscreened_plasma_energy_of_free_electrons_eV": 5.86, "least_unscreened_plasma_energy_over_polarisations_eV": 5.58, "polarisation_of_plasmon_and_onset": "along c", "lowest_plasmon_eV": 20.4, "interband_onset_eV": null, "reflectance_percent": {"450 nm": 41, "550 nm": 49, "633 nm": 55, "650 nm": 56}, "permittivity_at_633_nm": {"ε1": -1.9, "ε2": 13}, "interband_ε2": {"0.5 eV": 48, "0.75 eV": 42, "1 eV": 29, "1.25 eV": 17, "1.5 eV": 14, "2 eV": 13, "3 eV": 12, "5 eV": 7.3}, "plasmonic_quality_−ε1/ε2_at_633_nm": 0.14, "colour_CIELAB": {"L*": 76, "a*": 2, "b*": 8, "C*": 9}, "sunlight_absorbed_by_an_opaque_piece_percent": 41, "daylight_through_a_10_nm_film_percent": 35, "width_of_hyperbolic_range_eV": 0.0, "absorption_of_a_small_sphere_in_water_um2_per_um3": {"400 to 700 nm": 18, "700 to 1350 nm": 6.2}, "mean_interband_ε2_from_800_to_2500_nm": 29}, "structure": {"cell": {"a": 2.914, "c": 16.587}, "sites": [["Ir", "2g", 0, 0, 0.2056], ["Ir", "2g", 0, 0, 0.4024], ["Pt", "1a", 0, 0, 0], ["Ga", "1d", 0.5, 0.5, 0.5], ["Ga", "2h", 0.5, 0.5, 0.1078], ["Ga", "2h", 0.5, 0.5, 0.3045]], "relaxed_in": "r²SCAN", "starting_structure": "a calculated one from the Alexandria database"}, "ground_state": {"method": "r²SCAN", "program": "dft", "energy_above_hull_meV_per_atom": 43, "magnetic_order": "none"}, "notes_on_the_results": {"notes": ["The free electrons' plasma energy is 5.86 eV (5.6 across c and 6.4 along c). The plasmon is given for light polarised along c, where the crystal conducts best. That polarisation's ε₁ first rises through zero at 2.90 eV, but with an ε₂ of 8.1 that is too damped to count as a plasmon. The lowest zero that is sharp, or has little loss, is the plasmon at 20.40 eV.", "Up to 8 eV, the mean ε₂ of the transitions between bands has a local peak of 13 at 7.4 eV. For light polarised along c, the ε₂ of the transitions between bands is already over 1 at 0.3 eV, the lowest energy that is looked at, so no onset is given. A clear window, in which it stays under 1 just above the plasmon, is looked for only where the plasmon lies under 5 eV.", "At 633 nm, by axis, ε is 3.0 + 15i across c and −12 + 9.7i along c. Depending on the polarisation, it reflects 46% across c and 72% along c, a contrast of 26 points.", "The absorption of a small sphere of it in water has no strong, clear peak between 0.5 and 5 eV, but rises to 47 μm² per μm³ by 5 eV. The sphere's plasmon needs ε₁ near −3.5 and a small ε₂.", "From 1.43 eV to 2.90 eV, ε₁ is negative for one polarisation and positive for another, and that is the widest of several such stretches. But to count as hyperbolic it has to be larger in size than ε₂ in both, and no such range is 0.05 eV wide. Within that stretch it comes nearest at 2.54 eV, where ε is 4.4 + 13i across c and −2.9 + 8.1i along c."]}, "run_times": {"this_property": ["r²SCAN single point with independent-particle optics (10 atoms, 484 k-points, 242-point k-mesh for the optics, 148 bands, k·p interpolation between the k-points): 1.8 min on 4 vCPUs (AMD EPYC)."]}}